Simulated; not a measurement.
{"formula": "Li2Pt3B", "space_group": "P4_332", "property": "relaxed structure and ground state", "method": {"name": "PBE", "program": "dft", "in_general": "The crystal is relaxed with density functional theory in a plane-wave PAW code, using PBE, a GGA functional, with spin. DFT starts from a learned potential's guess (PET-MAD or PET-OMat) where that lies near the starting structure, and from the starting structure too where the guess goes far. A few collinear magnetic orders are tried wherever a moment survives, and the relaxation keeps the starting symmetry unless such an order lowers it. All this is at 0 K, for perfectly ordered crystals, without zero-point energy, spin–orbit coupling, a Hubbard U or long-range dispersion forces."}, "structure": {"cell": {"a": 6.831}, "sites": [["Li", "8c", 0.4458, 0.4458, 0.4458], ["Pt", "12d", 0.125, 0.6896, 0.5604], ["B", "4a", 0.125, 0.125, 0.125]], "relaxed_in": "PBE", "starting_structure": "a measured one from the Crystallography Open Database", "before_relaxation": {"space_group": "P4_332", "cell": {"a": 6.755}, "sites": [["Li", "8c", 0.457, 0.457, 0.457], ["Pt", "12d", 0.125, 0.6921, 0.5579], ["B", "4a", 0.125, 0.125, 0.125]]}}, "values": {"volume_Å3_per_atom": 13.28, "density_g_per_cm3": 12.71, "formation_energy_eV_per_atom": -0.577, "band_gap_eV": 0.0, "magnetic_order": "none"}, "measured": ["Measured at an unlisted temperature: a = 6.755 Å (Eibenstein and Jung, Journal of Solid State Chemistry, 1997; COD 1511225). The relaxed volume is 3.4% larger. In the measured cell, the relaxed fractional coordinates put every atom within 0.14 Å of its measured place. One Pt atom's 2 nearest Li in the measured crystal lie at a mean of 2.63 Å, and in the relaxed one the same atoms lie at a mean of 2.78 Å. Either the calculation or the measurement may be at fault, since published coordinates are often much less sure than the cell."], "notes_on_the_results": {"notes": ["Relaxed Li₂Pt₃B: space group P4_332, 24 atoms in the primitive cell, 13.28 Å³ per atom, 12.71 g/cm³", "Neighbours: Li has 3 Li at 2.60 Å and 9 Pt (3 at 2.78, 3 at 2.83 and 3 at 2.86 Å). Pt has 2 B at 2.17 Å (149° apart), 6 Li (2 at 2.78, 2 at 2.83 and 2 at 2.86 Å) and 4 Pt at 2.78 Å. B has 6 Pt at 2.17 Å.", "Formation energy: −0.577 eV per atom, from bcc Li (space group Im-3m), fcc Pt (space group Fm-3m) and α-rhombohedral B (space group R-3m).", "Magnetism: no moments. No lower state came from starting with parallel spins.", "Band gap (PBE): none, so it is a metal. The density of states at the Fermi level, averaged over about 0.1 eV, is 0.37 per eV per atom."]}, "run_times": {"this_calculation": ["PBE single point, 5 runs (24 atoms): from 13 s (5×5×5 k-mesh, spin-polarised, light settings) to 43 s (250 k-points) on 4 vCPUs, summing to 1.8 min.", "PBE relaxation (24 atoms, 128 k-points, 5 steps): 9 s on 16 vCPUs (Intel Xeon).", "PBE single point with band energies (24 atoms, 128 k-points, bands at 48 k-points): 60 s on 16 vCPUs (Intel Xeon).", "Together these used 26 vCPU-minutes."]}}